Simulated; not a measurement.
{"property": "formation energy and charge levels of a defect in a 2D semiconductor or insulator", "host": "monolayer MoTe₂ (2H)", "formula": "MoTe2", "defect": "an interstitial of Nb inside the layer", "symbol": "Nb_i", "series": ["Interstitials in monolayer MoTe₂, with what is put in changing", "Monolayers with Nb as an interstitial, with the host changing"], "method": "Plane-wave PAW DFT in our DFT code, on a free-standing monolayer that repeats only in its plane, with no symmetry and no vibrations. r²SCAN+rVV10 made 101 rough relaxations in a cell of 36 sites at one k-point, from different sites, remade bonds, random moves and net spins, and from the lowest neutral shapes among 120 relaxations in a learned potential. The search had no starts from the learned potential PET-MAD. In 3,051 other cases its starts gave a neutral form over 0.1 eV (4% of a typical gap) below the other first starts' in 1.0%, and such a form of another defect in 2.4%. That test covered only neutral states. r²SCAN+rVV10 relaxed the lowest few at each charge in the main cell of 108 sites at Γ, and HSE06, which has no dispersion here, relaxed the lowest few of those, and each charge's shape at the next. r²SCAN+rVV10 also tried HSE06's lowest. rev-vdW-DF2 relaxed only r²SCAN+rVV10's lowest, or failing that HSE06's. Each of these three functionals has its own lattice, which is held. Forces were brought under 0.025 eV/Å. The charges from −2 to +2 were tried. The screened hybrid is a single point on HSE06's structure. It is r²SCAN with a share of exact exchange that follows the sheet's calculated screening, from 5% at short range to 100% at long range. Spin–orbit coupling is only in the values that name it, which are single points with any moment along the normal. Each listed charge's lowest state in the main cell was tested by our DFT code's search for lower electronic states. A charged cell is corrected to a lone defect by our own form of the dielectric-slab correction (after Komsa and others, Phys. Rev. X 4, 031044), with r²SCAN+rVV10's static polarisabilities and the far atoms' potentials.", "lab_check_and_known_error": "This kind missed its lab check for levels, sites and ionisation energies, and passed it for the type of doping. The levels were measured by tunnelling in Mo and W dichalcogenides on substrates, while these sheets are free, and are themselves uncertain by 0.1 to 0.35 eV. With spin–orbit shifts added, HSE06's one-electron levels missed 21 measured depths by 0.30 eV on average (14% of the gap, against a mark of 10%), mostly by being shallower, and ordered 87% of clearly different pairs rightly. Its charge transition levels missed 12 by 0.29 eV (15%), the screened hybrid's by 0.27 (14%), and both ordered only 55% rightly. HSE06 had the measured type of doping in 24 of 26 cases, and the site, shape or spin in 10 of 14, some of them measured on thicker crystals, and two hosts' ionisation energies missed by 3% on average. Before doubtful measurements were set aside those were 25 of 29, 10 of 15 and, for three hosts, 6%. No formation energy was checked against a measurement. In r²SCAN+rVV10, and mostly in Mo and W dichalcogenides, a cell about twice as large moved formation energies and levels by 0.02 eV on average (under 1% of the mean energy or gap), though a shallow carrier's can move by 0.2. In that functional VASP repeated 49 formation energies to 0.02 eV on average (0.7% of their mean size), and 99 levels to under 0.01 eV (0.3% of the gap). In 59 cases from across this kind, a search with three times the starts found an HSE06 state that was over 0.1 eV lower (4% of a typical gap) at 10 of 195 charges, by up to 0.85 eV, though at none in a Mo or W dichalcogenide.", "definitions": "A defect counts as named while its guests stay near their sites and no other atom leaves its own by most of a bond. Other defects of the same atoms, such as swaps, weren't searched in full. Charge transition levels are thermodynamic, between the lowest shapes and spins found at each charge, and include the weakly screened energy of charging a sheet in vacuum. Of the band gaps, only the screened hybrid's and G₀W₀'s have that energy too, so a level just beyond another method's edge (a negative depth) can be inside a free sheet's gap. The screened hybrid's depths can be a few tenths of an eV too large, as its gap is mostly wider than G₀W₀'s and lacks spin–orbit coupling. A substrate or a dielectric would narrow the gap, and make donors and acceptors shallower. A carrier spreads over the cell if its mean weight on the outer half of the atoms is over 60% of that on all. A charge that is only such a carrier isn't counted, and a method that doesn't hold a charge has no value for its levels. A defect that is positive at mid-gap acts as a donor, and one that is negative as an acceptor, while a neutral one may still be a deep trap. There two charges are given where a level lies within 0.1 eV, and a neutral defect's spread carrier counts as given up. The screening length is 2π times the in-plane polarisability. One-electron levels are Kohn–Sham eigenvalues above that method's valence band, aligned by the far atoms with no charge correction. They're among the ten bands on either side of the last filled one, less those that spread over the cell. Without spin or spin–orbit coupling each holds two electrons. HSE06's solid reservoirs have r²SCAN+rVV10's cells, which are scaled to its own minimum unless they hold layers, chains or molecules. In a limit that is rich in one of the host's elements, the monolayer sets the other's, and no further compound is considered. A method in which the monolayer is unstable against its elements has no such limits. Heights count from the bent sheet, and nearest atoms are in Å from the defect's middle, with z along the normal. Moments are Hirshfeld's. A small v is a vacancy.", "notes": ["In HSE06 and r²SCAN+rVV10 neutral Nb_i is metastable, since the same atoms are lower as another defect, which is described at the end. No barrier between them was calculated, and no other neutral value is of that form.", "Nb_i(-1) has opposed moments in HSE06, which favours them, so it may be a broken-symmetry stand-in for the true spin state. Its largest moment is 0.7 μB there, and 0.3 in r²SCAN+rVV10.", "Nb_i(-2) has opposed moments in HSE06, which favours them, so it may be a broken-symmetry stand-in for the true spin state. Its largest moment is 0.9 μB there, and 0.7 in r²SCAN+rVV10.", "In r²SCAN+rVV10 the level to the charge +2 lies well inside the valence band, and isn't listed."], "host_values": {"lattice_constants_Å": {"HSE06": [3.512], "r²SCAN+rVV10": [3.54], "rev-vdW-DF2": [3.538]}, "bonds_in_HSE06_Å": {"Mo–Te": [2.7]}, "band_gap_eV": {"HSE06": 1.57, "screened hybrid": 1.9, "r²SCAN+rVV10": 1.17, "rev-vdW-DF2": 1.11, "r²SCAN+rVV10 with spin–orbit coupling": 1.04, "G₀W₀ from r²SCAN, on HSE06's structure": 1.67}, "valence_band_from_the_vacuum_eV": {"HSE06": -5.22, "screened hybrid": -5.4, "r²SCAN+rVV10": -5.08, "rev-vdW-DF2": -5.08, "r²SCAN+rVV10 with spin–orbit coupling": -4.95}, "static_screening_length_in_r²SCAN+rVV10_Å": 67.6, "carriers_trapped_by_the_perfect_sheet": {"about": "In the same cells and methods, the sheet with no defect was searched for a pair of holes or of electrons that traps itself, from joined atoms and broken bonds, and in HSE06 for a single carrier, from a few distortions. A positive depth means that they are lower trapped than in the band, and a negative one that the state is metastable. No barrier to trapping was calculated, and none of this was checked against a measurement.", "states": [{"carriers": "an electron", "structure_in_HSE06": "No bond is made or broken. The largest moment is 0.78 μB, on Mo.", "transition": "(0/-1)", "below_the_conduction_band_eV": {"HSE06": -0.06, "screened hybrid": 0.02}}, {"carriers": "two electrons", "structure_in_HSE06": "No bond is made or broken. The largest moment is 0.80 μB, on Mo.", "transition": "(0/-2)", "below_the_conduction_band_eV": {"HSE06": -0.33, "screened hybrid": -0.24}}]}, "formation_energy_eV_per_formula_unit": {"HSE06": -1.0, "r²SCAN+rVV10": -0.66, "rev-vdW-DF2": -0.53}}, "formation_energy_when_neutral_eV": {"caution": "Some of these results are doubtful; see the notes after them.", "from bcc Nb": {"HSE06": 1.21, "r²SCAN+rVV10": 1.48, "rev-vdW-DF2": 1.66}, "notes_on_the_results": {"caution": ["At the charge 0 the same atoms were 0.1 eV lower as another defect, in HSE06, which isn't counted."]}}, "energy_released_as_the_free_neutral_atom_joins_the_sheet_eV": {"HSE06": 4.94, "r²SCAN+rVV10": 5.28, "rev-vdW-DF2": 5.68}, "charge_with_the_Fermi_level_at_mid_gap": {"HSE06": "+1 or 0", "screened hybrid": "+1 or 0", "r²SCAN+rVV10": "+1 or 0", "rev-vdW-DF2": "+1 or 0"}, "charges_stable_within_the_gap": {"HSE06": [1, 0, -1], "screened hybrid": [1, 0, -1]}, "charge_transition_levels": [{"transition": "(+1/0)", "caution": "Some of these results are doubtful; see the notes after them.", "from_the_vacuum_eV": {"HSE06": -4.51, "screened hybrid": -4.45, "r²SCAN+rVV10": -4.5, "rev-vdW-DF2": -4.5, "r²SCAN+rVV10 with spin–orbit coupling": -4.48}, "above_the_valence_band_eV": {"HSE06": 0.71, "screened hybrid": 0.95, "r²SCAN+rVV10": 0.58, "rev-vdW-DF2": 0.58, "r²SCAN+rVV10 with spin–orbit coupling": 0.46}, "below_the_conduction_band_eV": {"HSE06": 0.86, "screened hybrid": 0.95, "r²SCAN+rVV10": 0.59, "rev-vdW-DF2": 0.52, "r²SCAN+rVV10 with spin–orbit coupling": 0.57}, "notes_on_the_results": {"caution": ["At the charge 0 the same atoms were 0.1 eV lower as another defect, in HSE06, which isn't counted."]}}, {"transition": "(0/-1)", "caution": "Some of these results are doubtful; see the notes after them.", "from_the_vacuum_eV": {"HSE06": -4.13, "screened hybrid": -4.03, "r²SCAN+rVV10": -4.1, "rev-vdW-DF2": -4.15, "r²SCAN+rVV10 with spin–orbit coupling": -4.09}, "above_the_valence_band_eV": {"HSE06": 1.08, "screened hybrid": 1.37, "r²SCAN+rVV10": 0.97, "rev-vdW-DF2": 0.93, "r²SCAN+rVV10 with spin–orbit coupling": 0.85}, "below_the_conduction_band_eV": {"HSE06": 0.49, "screened hybrid": 0.53, "r²SCAN+rVV10": 0.2, "rev-vdW-DF2": 0.18, "r²SCAN+rVV10 with spin–orbit coupling": 0.18}, "notes_on_the_results": {"caution": ["At the charge 0 the same atoms were 0.1 eV lower as another defect, in HSE06, which isn't counted."]}}, {"transition": "(-1/-2)", "from_the_vacuum_eV": {"HSE06": -3.38, "screened hybrid": -3.31, "r²SCAN+rVV10": -3.37, "rev-vdW-DF2": -3.32, "r²SCAN+rVV10 with spin–orbit coupling": -3.35}, "above_the_valence_band_eV": {"HSE06": 1.84, "screened hybrid": 2.08, "r²SCAN+rVV10": 1.71, "rev-vdW-DF2": 1.76, "r²SCAN+rVV10 with spin–orbit coupling": 1.6}, "below_the_conduction_band_eV": {"HSE06": -0.27, "screened hybrid": -0.18, "r²SCAN+rVV10": -0.53, "rev-vdW-DF2": -0.65, "r²SCAN+rVV10 with spin–orbit coupling": -0.56}, "notes_on_the_results": {"caution": ["In HSE06 and the screened hybrid the perfect sheet's own level for trapped electrons is deeper than this one or within 0.2 eV of it, so in this step the defect holds them little better, if at all."]}}], "agreement_of_the_methods": "HSE06, r²SCAN+rVV10 and rev-vdW-DF2 agree on the sign of the formation energy from the elements, and span 0.45 eV, or 27% of the largest. HSE06, screened hybrid, r²SCAN+rVV10 and rev-vdW-DF2 agree on its charge at mid-gap, though a level lies close to there. From the vacuum, the 4 functionals' (+1/0) levels span 0.06 eV, or 4% of HSE06's gap. From the vacuum, the 4 functionals' (0/-1) levels span 0.12 eV, or 8% of HSE06's gap. From the vacuum, the 4 functionals' (-1/-2) levels span 0.07 eV, or 4% of HSE06's gap.", "states": [{"charge": 1, "method": "HSE06", "net_spin_μB": 0, "structure": "One Mo lies in the sheet's middle plane, in a hollow, with 2 Mo at 2.48 Å, 1 Nb at 2.52 Å and 6 Te at 2.73 Å. One Nb lies 0.50 Å sideways from a site of Mo, with 5 Mo at 2.52, 3.14 (×2) and 3.62 (×2) Å and 6 Te at 2.66 (×2) and 2.96 (×4) Å. Of the host's atoms, these have drawn together: Mo–Mo from 3.51 to 3.15 Å (×4).", "Bader_charges_e": ["Mo +0.45", "Nb +1.12"], "one_electron_levels_in_the_gap_eV": {"HSE06": ["1.17: empty, 64% on Mo, 30% on Te, 5% on Nb", "1.41: empty, 69% on Mo, 29% on Te"], "r²SCAN+rVV10 with spin–orbit coupling": ["0.76 (×2): empty", "0.85 (×2): empty", "1.03 (×2): empty"]}, "charge_correction_eV": 0.66, "nearest_atoms": ["Mo 0.00 -1.26 0.00", "Nb 0.00 1.26 0.00", "Mo 2.15 -2.51 0.00", "Mo -2.15 -2.51 0.00", "Te 0.00 3.03 1.98", "Te 0.00 3.03 -1.98", "Te 0.00 -3.35 -1.76", "Te 0.00 -3.35 1.76", "Te -1.84 -0.25 1.76", "Te -1.84 -0.26 -1.76", "Te 1.84 -0.25 1.76", "Te 1.84 -0.25 -1.76", "Mo 1.75 3.86 0.00", "Mo -1.75 3.86 0.00", "Mo -3.60 0.83 0.00", "Mo 3.59 0.83 0.00", "Mo 0.00 -5.40 0.00"], "next_states_found": [{"higher_by_eV": {"HSE06": 0.43}, "net_spin_μB": 2, "structure": "One Mo lies in the sheet's middle plane, in a hollow, with 2 Mo at 2.58 Å, 6 Te at 2.68 (×2), 2.75 (×2) and 2.82 (×2) Å and 1 Nb at 2.90 Å. One Nb lies in the sheet's middle plane, in a hollow, with 3 Mo at 2.63, 2.67 and 2.90 Å and 6 Te at 2.72 (×2), 2.81 (×2) and 2.92 (×2) Å. A site of Mo is empty, and around it Te–Te is 3.52, 3.71, 3.74, 3.77 (×2), 3.84 (×2) and 3.98 (×2) Å, against 3.51 and 3.57 Å in the perfect sheet."}]}, {"charge": 0, "method": "HSE06", "net_spin_μB": 1, "structure": "One Mo lies in the sheet's middle plane, in a hollow, with 2 Mo at 2.50 Å, 1 Nb at 2.52 Å and 6 Te at 2.71 (×2) and 2.74 (×4) Å. One Nb lies 0.46 Å sideways from a site of Mo, with 5 Mo at 2.52, 3.16 (×2) and 3.64 (×2) Å and 6 Te at 2.66 (×2) and 2.95 (×4) Å. Of the host's atoms, these have drawn together: Mo–Mo from 3.51 to 3.15 Å (×4).", "largest_moments_μB": ["Mo 0.74", "Mo 0.10", "Mo 0.08", "Mo 0.08", "Mo -0.07", "Mo -0.07"], "Bader_charges_e": ["Mo +0.43", "Nb +1.11"], "one_electron_levels_in_the_gap_eV": {"HSE06": ["0.64: up, filled, 73% on Mo, 25% on Te", "1.40: up, empty, 70% on Mo, 26% on Te", "1.46: up, empty, 69% on Mo, 29% on Te", "1.35: down, empty, 63% on Mo, 32% on Te, 6% on Nb", "1.49: down, empty, 69% on Mo, 29% on Te"], "r²SCAN+rVV10 with spin–orbit coupling": ["0.57: filled", "0.85 (×2): empty"]}, "nearest_atoms": ["Mo 0.00 -1.26 0.00", "Nb 0.00 1.26 0.00", "Mo -2.15 -2.52 0.00", "Mo 2.15 -2.52 0.00", "Te 0.00 3.05 1.97", "Te 0.00 3.05 -1.97", "Te 0.00 -3.31 1.77", "Te 0.00 -3.31 -1.77", "Te -1.85 -0.24 1.74", "Te -1.85 -0.24 -1.74", "Te 1.85 -0.24 1.74", "Te 1.85 -0.24 -1.74", "Mo 1.74 3.89 0.00", "Mo -1.74 3.89 0.00", "Mo -3.62 0.84 0.00", "Mo 3.62 0.84 0.00", "Mo 0.00 -5.36 0.00"], "next_states_found": [{"higher_by_eV": {"HSE06": 0.04}, "net_spin_μB": 1, "structure": "One Mo lies in the sheet's middle plane, in a hollow, with 2 Mo at 2.48 and 2.54 Å, 1 Nb at 2.55 Å and 6 Te at 2.69 (×2), 2.72 (×2) and 2.76 (×2) Å. One Nb lies 0.48 Å sideways from a site of Mo, with 5 Mo at 2.55, 3.15, 3.20, 3.59 and 3.64 Å and 6 Te at 2.66 (×2), 2.89 (×2) and 2.95 (×2) Å. Of the host's atoms, these have drawn together: Mo–Mo from 3.51 to 3.08 Å, Mo–Mo from 3.51 to 3.10 Å and Mo–Mo from 3.51 to 3.15 Å."}, {"higher_by_eV": {"HSE06": 0.08}, "net_spin_μB": 1, "structure": "One Mo lies in the sheet's middle plane, in a hollow, with 2 Mo at 2.58 Å, 6 Te at 2.68 (×2), 2.75 (×2) and 2.82 (×2) Å and 1 Nb at 2.88 Å. One Nb lies in the sheet's middle plane, in a hollow, with 3 Mo at 2.64, 2.67 and 2.88 Å and 6 Te at 2.72 (×2), 2.80 (×2) and 2.92 (×2) Å. A site of Mo is empty, and around it Te–Te is 3.54, 3.70, 3.76 (×3), 3.84 (×2) and 3.96 (×2) Å, against 3.51 and 3.57 Å in the perfect sheet."}]}, {"charge": -1, "method": "HSE06", "net_spin_μB": 0, "structure": "One Mo lies in the sheet's middle plane, in a hollow, with 2 Mo at 2.58 Å, 6 Te at 2.67 (×2), 2.74 (×2) and 2.80 (×2) Å and 1 Nb at 2.86 Å. One Nb lies in the sheet's middle plane, in a hollow, with 3 Mo at 2.66 (×2) and 2.86 Å and 6 Te at 2.72 (×2), 2.80 (×2) and 2.93 (×2) Å. A site of Mo is empty, and around it Te–Te is 3.44, 3.67 (×2), 3.69, 3.71, 3.86 (×2) and 3.99 (×2) Å, against 3.51 and 3.57 Å in the perfect sheet.", "largest_moments_μB": ["Mo -0.72", "Mo 0.70", "Mo 0.08", "Mo -0.07"], "Bader_charges_e": ["Mo +0.47", "Nb +1.11"], "one_electron_levels_in_the_gap_eV": {"HSE06": ["0.27: up, filled, 69% on Mo, 28% on Te", "0.51: up, filled, 60% on Mo, 29% on Te, 11% on Nb", "1.42: up, empty, 68% on Mo, 28% on Te", "1.50: up, empty, 73% on Mo, 22% on Te, 5% on Nb", "0.27: down, filled, 70% on Mo, 29% on Te", "0.50: down, filled, 60% on Mo, 29% on Te, 11% on Nb", "1.41: down, empty, 68% on Mo, 27% on Te, 5% on Nb", "1.51: down, empty, 71% on Mo, 23% on Te, 6% on Nb"], "r²SCAN+rVV10 with spin–orbit coupling": ["0.26 (×2): filled", "0.46 (×2): filled", "0.95 (×2): empty"]}, "charge_correction_eV": 0.63, "nearest_atoms": ["Mo -1.45 0.36 0.00", "Nb 1.40 0.20 0.00", "Mo -1.71 2.93 0.00", "Mo -3.75 -0.84 0.00", "Mo 1.77 2.83 0.00", "Mo 3.84 -0.87 0.00", "Te -1.74 -1.67 1.72", "Te -1.74 -1.67 -1.72", "Te 1.93 -1.72 1.85", "Te 1.93 -1.72 -1.85", "Te 0.00 1.77 1.84", "Te 0.00 1.77 -1.84", "Te -3.41 1.42 1.70", "Te -3.41 1.42 -1.70", "Te 3.49 1.38 1.68", "Te 3.49 1.38 -1.68", "Mo 1.90 -3.73 0.00", "Mo -1.77 -3.77 0.00"], "next_states_found": [{"higher_by_eV": {"HSE06": 0.14}, "net_spin_μB": 2, "structure": "One Mo lies in the sheet's middle plane, in a hollow, with 2 Mo at 2.58 and 2.60 Å, 6 Te at 2.68 (×2), 2.74 (×2) and 2.81 (×2) Å and 1 Nb at 2.87 Å. One Nb lies in the sheet's middle plane, in a hollow, with 3 Mo at 2.67 (×2) and 2.87 Å and 6 Te at 2.72 (×2), 2.80 (×2) and 2.93 (×2) Å. A site of Mo is empty, and around it Te–Te is 3.46, 3.69, 3.72, 3.75 (×2), 3.86 (×2) and 3.99 (×2) Å, against 3.51 and 3.57 Å in the perfect sheet."}, {"higher_by_eV": {"HSE06": 0.24}, "net_spin_μB": 2, "structure": "One Mo lies in the sheet's middle plane, in a hollow, with 2 Mo at 2.50 and 2.54 Å, 1 Nb at 2.55 Å and 6 Te at 2.67 (×2), 2.72 (×2) and 2.76 (×2) Å. One Nb lies 0.45 Å sideways from a site of Mo, with 5 Mo at 2.55, 3.17, 3.21, 3.61 and 3.66 Å and 6 Te at 2.67 (×2), 2.89 (×2) and 2.95 (×2) Å. Of the host's atoms, these have drawn together: Mo–Mo from 3.51 to 3.10 Å (×2) and Mo–Mo from 3.51 to 3.15 Å."}]}, {"charge": -2, "method": "HSE06", "net_spin_μB": 1, "structure": "One Mo lies in the sheet's middle plane, in a hollow, with 2 Mo at 2.59 and 2.62 Å, 6 Te at 2.68 (×2), 2.74 (×2) and 2.79 (×2) Å and 1 Nb at 2.85 Å. One Nb lies in the sheet's middle plane, in a hollow, with 3 Mo at 2.66 (×2) and 2.85 Å and 6 Te at 2.73 (×2), 2.78 (×2) and 2.92 (×2) Å. A site of Mo is empty, and around it Te–Te is 3.42, 3.68 (×3), 3.72, 3.86 (×2) and 3.97 (×2) Å, against 3.51 and 3.57 Å in the perfect sheet.", "largest_moments_μB": ["Mo 0.86", "Mo 0.72", "Mo -0.71", "Mo 0.15", "Mo 0.08", "Mo -0.08", "Mo -0.07"], "Bader_charges_e": ["Mo +0.46", "Nb +1.11"], "one_electron_levels_in_the_gap_eV": {"HSE06": ["0.27: up, filled, 69% on Mo, 29% on Te", "0.47: up, filled, 64% on Mo, 29% on Te, 7% on Nb", "0.65: up, filled, 69% on Mo, 24% on Te, 7% on Nb", "1.49: up, empty, 65% on Mo, 28% on Te, 7% on Nb", "0.29: down, filled, 70% on Mo, 29% on Te", "0.54: down, filled, 60% on Mo, 28% on Te, 12% on Nb", "1.50: down, empty, 60% on Mo, 30% on Te, 10% on Nb"], "r²SCAN+rVV10 with spin–orbit coupling": ["0.29 (×2): filled", "0.47: filled", "0.50: filled", "0.71: filled"]}, "charge_correction_eV": 2.55, "nearest_atoms": ["Mo 0.41 -1.44 0.00", "Nb -0.89 1.10 0.00", "Mo -1.74 -2.89 0.00", "Mo 2.61 -2.86 0.00", "Mo -3.34 0.10 0.00", "Mo -1.16 3.75 0.00", "Te 2.33 -0.69 1.71", "Te 2.33 -0.69 -1.71", "Te 0.54 2.52 1.84", "Te 0.54 2.52 -1.84", "Te -1.52 -0.87 1.86", "Te -1.52 -0.87 -1.86", "Te 0.47 -3.66 1.69", "Te 0.47 -3.66 -1.69", "Te -2.94 2.33 1.68", "Te -2.94 2.33 -1.68", "Mo 2.30 3.52 0.00", "Mo 4.17 0.34 0.00"], "next_states_found": [{"higher_by_eV": {"HSE06": 0.37}, "net_spin_μB": 3, "structure": "One Mo lies in the sheet's middle plane, in a hollow, with 2 Mo at 2.63 and 2.66 Å, 6 Te at 2.69 (×2), 2.75 (×2) and 2.77 (×2) Å and 1 Nb at 2.88 Å. One Nb lies in the sheet's middle plane, in a hollow, with 3 Mo at 2.64, 2.68 and 2.88 Å and 6 Te at 2.72 (×2), 2.80 (×2) and 2.93 (×2) Å. A site of Mo is empty, and around it Te–Te is 3.51, 3.70, 3.72, 3.78 (×2), 3.89 (×2) and 3.97 (×2) Å, against 3.51 and 3.57 Å in the perfect sheet. Its moments are opposed (a broken-symmetry state), so this isn't a true gap between multiplets."}]}], "lowest_neutral_shapes_of_the_search": [{"method": "r²SCAN+rVV10, roughly, in the small cell", "above_the_lowest_eV": 0.0, "net_spin_μB": 1, "structure": "One Mo lies in the sheet's middle plane, in a hollow, with 2 Mo at 2.49 and 2.53 Å, 1 Nb at 2.57 Å and 6 Te at 2.70 (×2), 2.74 (×2) and 2.77 (×2) Å. One Nb lies 0.51 Å sideways from a site of Mo, with 5 Mo at 2.57, 3.15, 3.19, 3.58 and 3.64 Å and 6 Te at 2.67 (×2), 2.92 (×2) and 2.97 (×2) Å. Of the host's atoms, these have drawn together: Mo–Mo from 3.54 to 3.08 Å, Mo–Mo from 3.54 to 3.11 Å and Mo–Mo from 3.54 to 3.18 Å."}, {"method": "r²SCAN+rVV10, roughly, in the small cell", "above_the_lowest_eV": 0.07, "net_spin_μB": 1, "structure": "One Mo lies in the sheet's middle plane, in a hollow, with 2 Mo at 2.60 and 2.62 Å, 6 Te at 2.69 (×2), 2.75 (×2) and 2.81 (×2) Å and 1 Nb at 2.88 Å. One Nb lies in the sheet's middle plane, in a hollow, with 3 Mo at 2.66, 2.69 and 2.88 Å and 6 Te at 2.72 (×2), 2.81 (×2) and 2.92 (×2) Å. A site of Mo is empty, and around it Te–Te is 3.52, 3.72, 3.79 (×3), 3.87 (×2) and 3.96 (×2) Å, against 3.54 and 3.59 Å in the perfect sheet. Of the host's atoms, these have drawn together: Mo–Mo from 3.54 to 3.15 Å."}, {"method": "r²SCAN+rVV10, roughly, in the small cell", "above_the_lowest_eV": 0.21, "net_spin_μB": 3, "structure": "One Mo lies in the sheet's middle plane, in a hollow, with 2 Mo at 2.62 Å, 6 Te at 2.68 (×2), 2.76 (×2) and 2.81 (×2) Å and 1 Nb at 2.89 Å. One Nb lies in the sheet's middle plane, in a hollow, with 3 Mo at 2.66, 2.70 and 2.89 Å and 6 Te at 2.72 (×2), 2.82 (×2) and 2.92 (×2) Å. A site of Mo is empty, and around it Te–Te is 3.52, 3.70, 3.77, 3.81 (×2), 3.88 (×2) and 3.99 (×2) Å, against 3.54 and 3.59 Å in the perfect sheet."}, {"method": "r²SCAN+rVV10, roughly, in the small cell", "above_the_lowest_eV": 0.64, "net_spin_μB": 3, "structure": "One Mo lies in the sheet's middle plane, in a hollow, with 2 Mo at 2.52 and 2.55 Å, 1 Nb at 2.57 Å and 6 Te at 2.70 (×2), 2.73 (×2) and 2.77 (×2) Å. One Nb lies 0.50 Å sideways from a site of Mo, with 5 Mo at 2.57, 3.17 (×2), 3.58 and 3.63 Å and 6 Te at 2.69 (×2) and 2.95 (×4) Å. Of the host's atoms, these have drawn together: Mo–Mo from 3.54 to 3.10 Å and Mo–Mo from 3.54 to 3.16 Å."}], "the_same_neutral_atoms_as_another_defect": {"lower_by_eV": {"HSE06": 0.14, "r²SCAN+rVV10": 0.13}, "method": "HSE06", "net_spin_μB": 1, "structure": "One Mo lies in the sheet's middle plane, in a hollow, with 3 Mo at 2.58, 2.61 and 2.86 Å and 6 Te at 2.69 (×2), 2.73 (×2) and 2.83 (×2) Å. One Mo lies in the sheet's middle plane, in a hollow, with 2 Mo at 2.60 and 2.86 Å, 1 Nb at 2.65 Å and 6 Te at 2.71 (×2), 2.73 (×2) and 2.84 (×2) Å. One Nb lies 0.43 Å sideways from a site of Mo, with 5 Mo at 2.65, 3.19, 3.30, 3.49 and 3.68 Å and 6 Te at 2.68 (×2), 2.80 (×2) and 2.90 (×2) Å. A site of Mo is empty, and around it Te–Te is 3.52, 3.59, 3.63 (×2), 3.72 and 3.84 (×4) Å, against 3.51 and 3.57 Å in the perfect sheet. Those two sites are 3.52 Å apart, in one plane of atoms."}, "run_times": ["r²SCAN+rVV10 single point in our DFT code (36 atoms): 14 s on 4 vCPUs (AMD EPYC).", "r²SCAN+rVV10 rough relaxations of the search, up to eight in turn, in our DFT code, 24 runs (37 atoms): 65 to 2,090 s each on 4 vCPUs (AMD EPYC 9755).", "relaxations with a learned potential, and not DFT (37 atoms): 3 s on one shared H100.", "r²SCAN+rVV10 single point in our DFT code, 6 runs (108 to 109 atoms): 43 to 322 s each on 16 vCPUs (AMD EPYC, AMD EPYC 9755, Intel Xeon 6975P-C).", "r²SCAN+rVV10 relaxation in our DFT code, 15 runs (109 atoms): 147 to 793 s each on 16 vCPUs (AMD EPYC 9755, Intel Xeon 6975P-C, Intel Xeon Platinum 8488C).", "HSE06 single point in our DFT code (108 atoms): 14 s on one H100.", "HSE06 relaxation in our DFT code, 19 runs (109 atoms): 14 to 47 s each on one H100.", "r²SCAN+rVV10 search for a lower electronic state in our DFT code, 6 runs (109 atoms): 611 to 1,075 s each on 16 vCPUs (AMD EPYC 9755).", "HSE06 search for a lower electronic state in our DFT code, 6 runs (109 atoms): 52 to 88 s each on one H100.", "screened hybrid single point in our DFT code (108 atoms): 31 s on one H200.", "screened hybrid single point with a search for a lower electronic state in our DFT code, 4 runs (109 atoms): 59 to 197 s each on one H100.", "rev-vdW-DF2 single point in our DFT code (108 atoms): 26 s on 16 vCPUs (AMD EPYC).", "rev-vdW-DF2 relaxation with a search for a lower electronic state in our DFT code, 4 runs (109 atoms): 113 to 612 s each on 16 vCPUs (AMD EPYC 9755).", "r²SCAN+rVV10 spin–orbit single point in our DFT code (108 atoms): 15 s on one H200.", "r²SCAN+rVV10 spin–orbit single point with a search for a lower electronic state in our DFT code, 4 runs (109 atoms): 25 to 84 s each on one H100."]}